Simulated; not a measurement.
{"formula": "Pr3RuI3", "space_group": "P2_1/m", "property": "Bader charges", "method": {"name": "r²SCAN+rVV10, with Bader's analysis of the density", "program": "our DFT code", "known_error": "In our tests on ten compounds of lanthanides with 4f in the core, our DFT code's charge on the lanthanide was 0.03 to 0.08 e higher than VASP's, and no other element's differed by more."}, "notes": ["Sites are numbered by element in the order of the structure's list, and are given only where an element's atoms differ by 0.05 e or more.", "A Bader charge is not an oxidation state: in a salt it's usually smaller, and in an alloy it also counts how the atoms share the space.", "Our own script averages the atoms' charges, and gives any maximum of the density on a bond between two like atoms of a non-metal or metalloid to those atoms.", "Electrons between the atoms, as in an electride, count as an atom's unless the density has a maximum there.", "The values leave out spin–orbit coupling.", "The remaining notes are on the crystal's structure and ground state.", "Pr is calculated as trivalent, with its 4f electrons held in the core, so their moment and levels are left out. Its PAW file is pslibrary's, regenerated with an added f projector that was set by agreement with VASP.", "The ground state's values with spin–orbit coupling are our DFT code's without it, plus the changes that VASP finds in r²SCAN, since our DFT code can't add it with our PAW files that hold 4f electrons in the core."], "caution": "The crystal's structure or ground state is in some doubt; see the notes after the results.", "values": {"mean_charges_e": {"Pr": 1.42, "Ru": -2.07, "I": -0.73}, "charges_of_unlike_sites_e": {"Pr1": 1.3, "Pr2": 1.52, "Pr3": 1.44, "I1": -0.73, "I2": -0.78, "I3": -0.68}, "mean_basin_volumes_Å3": {"Pr": 23.5, "Ru": 32.9, "I": 47.4}}, "structure": {"cell": {"a": 9.205, "b": 4.301, "c": 12.471, "beta": 93.37}, "sites": [["Pr", "2e", 0.1011, 0.25, 0.3883], ["Pr", "2e", 0.1158, 0.25, 0.8336], ["Pr", "2e", 0.6904, 0.25, 0.3816], ["Ru", "2e", 0.1066, 0.25, 0.6195], ["I", "2e", 0.1412, 0.25, 0.1162], ["I", "2e", 0.6032, 0.25, 0.6375], ["I", "2e", 0.6268, 0.25, 0.1206]], "relaxed_in": "r²SCAN+rVV10", "starting_structure": "a calculated one from the Materials Project"}, "ground_state": {"method": "r²SCAN+rVV10", "program": "our DFT code", "energy_above_hull_meV_per_atom": 0, "magnetic_order_without_4f_moments": "none"}, "notes_on_the_results": {"notes": ["The remaining notes are on the crystal's structure and ground state.", "The ground state's bands, in r²SCAN+rVV10, touch or overlap only slightly, and that functional can close a real gap."]}, "run_times": {"this_property": ["Our DFT code, r²SCAN+rVV10 single point with Bader charges (14 atoms, 192 k-points): 49 s on 16 vCPUs (AMD EPYC)."]}}